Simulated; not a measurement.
{"formula": "KCr4O8", "space_group": "I4/m", "property": "band gap", "method": {"name": "HSE06, without phonons or spin–orbit coupling", "program": "The DFT code, with its own PAW data", "known_error": "In our tests on 44 magnetic insulators of 3d metals, HSE06 missed the measured gap, mostly an edge of absorption, by 0.7 eV on average, and was usually too wide."}, "notes": ["HSE06 can hold up moments and open a false gap in a compound that is really a metal, as many with one d electron or a mixed valence are.", "The remaining notes are on the crystal's structure and ground state.", "r²SCAN+U can choose the wrong magnetic order, or give one to a crystal that really has none."], "caution": "The crystal's structure or ground state is in some doubt; see the notes after the results.", "structure": {"cell": {"a": 9.766, "c": 2.945}, "sites": [["K", "2a", 0, 0, 0], ["Cr", "8h", 0.1524, 0.3361, 0], ["O", "8h", 0.0396, 0.6626, 0], ["O", "8h", 0.2975, 0.6542, 0]], "relaxed_in": "r²SCAN+U (U = 1 eV on Cr)", "starting_structure": "a calculated one from the Materials Project"}, "values": {"band_gap_eV": 0.82, "gap_type": null, "least_direct_gap_eV": null, "sizes_of_the_largest_moments_within_atomic_spheres_μB": {"Cr": 2.27, "O": 0.3}}, "ground_state": {"method": "r²SCAN+U", "program": "dft", "energy_above_hull_meV_per_atom": 8, "band_gap_eV": 0.0, "magnetic_order": "ferromagnetic"}, "notes_on_the_results": {"notes": ["By itself the majority spin has a gap of 0.82 eV, and the minority spin one of 4.49.", "The band edges were sought over the whole zone, but the least direct gap wasn't.", "HSE06's state is the lowest that the DFT code found in a search among other orbitals, spin states and valences, in the ground state's cell and magnetic order.", "It lies 4.4 meV per atom below the state that HSE06 reaches without a search, which over the whole zone has no gap, or one under 0.05 eV.", "Atoms of Cr whose moments are alike in size in r²SCAN+U, at about 2.00 μB, have from 1.97 to 2.27 μB in it.", "Its electrons have less symmetry than the structure, which wasn't relaxed in that state.", "A distortion would probably widen the gap.", "The search can miss a lower state, and doesn't try orders of the charges or orbitals that need a larger cell.", "The gap is from a k-mesh of 135 points, and changes by under 1% on one of 320.", "The structure was relaxed as a metal's, since r²SCAN+U leaves it no gap.", "The remaining notes are on the crystal's structure and ground state.", "The crystal comes out as a metal with its U, which suits insulators: a U favours moments, and an order of charges or orbitals that would open a gap can be missed."]}, "run_times": {"this_property": ["HSE06 single point (13 atoms, 135 k-points, spin-polarised): 98 s on 16 vCPUs (Intel Xeon).", "HSE06 search for a lower state of the electrons (13 atoms, 135 k-points, spin-polarised): 17 min on 16 vCPUs (Intel Xeon).", "HSE06 single point with a search for the band edges (13 atoms, 135 k-points, spin-polarised): 1.9 min on 16 vCPUs (Intel Xeon).", "HSE06 single point with a search for the band edges, on a denser k-mesh (13 atoms, 320 k-points, spin-polarised): 4.7 min on 16 vCPUs (Intel Xeon).", "HSE06 single point, repeated for the band edges of the state without a search (13 atoms, 135 k-points, spin-polarised): 55 s on 16 vCPUs (Intel Xeon).", "HSE06 single point for the band edges of the state without a search (13 atoms, 135 k-points, spin-polarised): 29 s on 16 vCPUs (Intel Xeon).", "Together these used 7.0 vCPU-hours."]}}